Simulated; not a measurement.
{"formula": "CaBi2Ta2O9", "space_group": "C2/m", "property": "band gap under pressure", "method": {"name": "r²SCAN, from cells of slightly less and more volume with the shape and atoms relaxed, at 0 K", "program": "dft", "known_error": "In our tests of r²SCAN on nine mostly stiff crystals without moments, the gap's dE/d ln V was on average 1.0 eV from the measured one and its dE/dP 7 meV per GPa, though a soft crystal's error per GPa can be many times that."}, "notes": ["The slopes leave out spin–orbit coupling, which can change them."], "caution": "Some of these results are doubtful; see the notes after them.", "values": {"gap_slope_with_pressure_meV_per_GPa": 2.1, "gap_slope_with_log_volume_eV": -0.14, "least_direct_gap_slope_with_log_volume_eV": 0.94, "hydrostatic_bulk_modulus_GPa": 66.9}, "structure": {"cell": {"a": 5.521, "b": 5.521, "c": 12.757, "beta": 99.05}, "sites": [["Ca", "2a", 0, 0, 0], ["Bi", "4i", 0.2511, 0, 0.3995], ["Ta", "4i", 0.4333, 0, 0.8366], ["O", "2b", 0, 0.5, 0], ["O", "4h", 0, 0.2537, 0.5], ["O", "4i", 0.3988, 0, 0.6865], ["O", "8j", 0.1982, 0.2518, 0.8555]], "relaxed_in": "r²SCAN", "starting_structure": "a calculated one from the Materials Project"}, "ground_state": {"method": "r²SCAN", "program": "dft", "energy_above_hull_meV_per_atom": 44, "band_gap_eV": 2.73, "band_gap_with_spin_orbit_eV": 2.7, "magnetic_order": "none"}, "notes_on_the_results": {"notes": ["With 2% less and more volume (steps of 0.02 in ln V), and the shape and atoms relaxed, the pressure changes by +1.38 and −1.30 GPa, which is a bulk modulus of 66.9 GPa. Each 1% of volume changes a by 0.20%, b by 0.19% and c by 0.52%, and the angles too.", "The r²SCAN gap changes by +1 meV when squeezed and by −5 meV when stretched, so dE/d ln V is −0.14 eV and dE/dP is 2.1 meV per GPa. The two sides differ, so that slope is rough.", "The least direct gap changes by −19 meV when squeezed and by +18 meV when stretched, so its dE/d ln V is 0.94 eV and its dE/dP is −14.0 meV per GPa.", "A slope of under 1 eV in the volume is within the method's error, so even its sign is unsure.", "The remaining notes are on the crystal's structure and ground state.", "The crystal's relaxation began in space group P-1 with 14 atoms in the primitive cell, and ended within 0.03 Å of the higher symmetry of space group C2/m.", "The crystal lies 44 meV per atom above another structure of this formula, a measured one (COD 1526607) in space group Cmc2_1.", "Without spin–orbit coupling, a wide gap in r²SCAN of an oxide of Bi is typically within about 10% of the measured edge of absorption."]}, "run_times": {"this_property": ["r²SCAN relaxation in a fixed cell, 11 runs (14 atoms, 240 k-points): from 15 s (1 step) to 46 s (7 steps) on 16 vCPUs (AMD EPYC), summing to 6.0 min.", "r²SCAN single point with band energies, 3 runs (14 atoms, bands at 53 k-points): from 8 s (60 k-points) to 8 s (50 k-points) on 16 vCPUs, summing to 24 s.", "Together these used 1.7 vCPU-hours."]}}